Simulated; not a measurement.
{"formula": "CaMgNp2O8", "space_group": "Cmmm", "property": "effective masses", "method": {"name": "r²SCAN without spin–orbit coupling or phonons, as the bare bands' conductivity masses, averaged over each edge's carriers at 300 K", "program": "The DFT code and BoltzTraP2 26.3.1"}, "notes": ["A carrier's mass is the harmonic mean over directions.", "The distance to the next band is the least at one k-point, among the states within 0.1 eV of the edge.", "The masses are averaged over magnetic domains.", "The moments are held in their order, which a real crystal may have lost at 300 K. Another order, even of nearly the same energy, can halve or double a heavy mass.", "Values are capped at 50 mₑ. A heavier mass is only rough, and the interpolation's noise can make it far too light.", "In reality an actinide's 5f bands are much changed by spin–orbit coupling and by correlation, which are left out, so the figures for any edge that is made of them are only a rough guide.", "The remaining notes are on the crystal's structure and ground state.", "A partly filled 5f shell has several states in r²SCAN, and a calculation can end in one that is up to 0.1 eV per atom above the lowest, with another gap and another ranking of the magnetic orders.", "The ground state's moments on neptunium are the spins alone, without the orbital moments that spin–orbit coupling brings. The real moments on neptunium, and their order, may be quite different, or they may vanish.", "r²SCAN puts the filled 5f levels of neptunium too high and the empty ones too low, so the real gap may be much wider than r²SCAN's, as it was by 1.5 to 2 eV in our tests of three dioxides.", "With spin–orbit coupling a gap in r²SCAN is usually too narrow, so it needn't be nearer the real one than the gap without.", "r²SCAN can choose the wrong magnetic order, or give one to a crystal that really has none."], "caution": "Some of these results are doubtful; see the notes after them.", "values": {"electron_mass_mₑ": 5.2, "electron_masses_by_direction_mₑ": {"along c": 2.0, "along b": 20, "along a": "over 50"}, "electron_density_of_states_mass_mₑ": 8.1, "effective_density_of_conduction_states_at_300_K_per_cm3": 5.8e+20, "distance_to_the_next_conduction_band_of_its_spin_eV": 0.0, "hole_mass_mₑ": 27, "hole_masses_by_direction_mₑ": {"along a": 16, "along c": 39, "along b": 42}, "hole_density_of_states_mass_mₑ": 14, "effective_density_of_valence_states_at_300_K_per_cm3": 1.3e+21, "distance_to_the_next_valence_band_of_its_spin_eV": 0.0}, "structure": {"cell": {"a": 6.636, "b": 6.988, "c": 6.944}, "sites": [["Ca", "2a", 0, 0, 0], ["Mg", "2d", 0, 0, 0.5], ["Np", "4l", 0, 0.5, 0.255], ["O", "4i", 0, 0.3224, 0], ["O", "4j", 0, 0.311, 0.5], ["O", "8o", 0.2108, 0, 0.2675]], "relaxed_in": "r²SCAN", "starting_structure": "a calculated one from the Alexandria database"}, "ground_state": {"method": "r²SCAN", "program": "dft", "energy_above_hull_meV_per_atom": 26, "magnetic_order": "antiferromagnetic"}, "notes_on_the_results": {"notes": ["Electrons: 1.96 mₑ along c, 20.4 along b and 55 along a, with a harmonic mean of 5.18. Their density-of-states mass, with all bands and valleys, is 8.08 mₑ. At the edge's own wavevector, the next band of its spin lies 0.08 eV higher. Among the states within 0.1 eV of the edge, that vertical distance falls to zero.", "The gap of these bands, 1.45 eV, is well under HSE06's, 3.24, so their edges may be other states than the real ones, or have other shapes.", "The magnetic cell is twice as large as the crystal's primitive cell. That folds the bands, so the next band can be the same one, brought from another wavevector."], "on_the_method": {"known_error": "We have no test on magnets or on bands as narrow as its electrons' and holes', whose masses depend strongly on the functional, and whose real carriers often hop as small polarons."}}, "run_times": {"this_property": ["r²SCAN single point with band energies, 5 runs (24 atoms, 128 k-points, spin-polarised): from 89 s (bands at 55 k-points) to 3.5 min (bands at 320 k-points) on 16 vCPUs (Intel Xeon), summing to 11 min.", "BoltzTraP2, band interpolation and Boltzmann transport (24 atoms, 16 bands, 440 irreducible k-points): 7 s on 4 vCPUs (AMD EPYC).", "Together these used 3.0 vCPU-hours."]}}